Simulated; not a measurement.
{"formula": "ScGa7N8", "space_group": "Cm", "property": "second-order optical susceptibility", "method": {"name": "r²SCAN perturbation theory to third order, for the electrons at low frequency with the ions held", "program": "The DFT code, with our own scripts for the figures over directions", "known_error": "In our tests on 17 crystals with gaps over 1.5 eV in r²SCAN, a main entry was typically 15% from the one measured with infrared light and at worst 3 times it, in NaNO₂, and small entries were far rougher."}, "notes": ["The response has local fields but no excitons, and keeps r²SCAN's own gap, which is about 2.6 eV on its k-mesh, though a mesh can miss the band edges.", "d is half of χ⁽²⁾, in Voigt's notation with x along a, y along b and z normal to both. Symmetry, and Kleinman's at low frequency, gives the entries that aren't listed, and all change sign in the inverted crystal.", "A powder's d is Kurtz and Perry's root mean square over orientations, which ignores phase matching. The largest d is a size, without its sign.", "Miller's ratio is the powder's d over the cube of the mean linear susceptibility.", "The remaining notes are on the crystal's structure and ground state.", "The gap in r²SCAN is typically 20 to 30% too narrow, by our tests."], "values": {"powder_d_pm_per_V": 5.28, "largest_d_with_pump_and_harmonic_polarised_alike_pm_per_V": 8.06, "light_polarised_for_that_d": "along a", "d_pm_per_V": {"d11": 8.05, "d13": -4.84, "d12": -4.61, "d32": 2.97, "d33": -2.73, "d31": -0.16}, "refractive_indices_for_light_polarised": {"at θ = 0° from z and φ = 180° from x": 2.359, "along b": 2.361, "along a": 2.385}, "miller_ratio_pm_per_V": 0.054}, "structure": {"cell": {"a": 10.434, "b": 6.445, "c": 7.64, "beta": 133}, "sites": [["Sc", "2a", 0, 0, 0], ["Ga", "2a", 0.0884, 0, 0.6671], ["Ga", "2a", 0.504, 0, 0.0043], ["Ga", "2a", 0.5812, 0, 0.6645], ["Ga", "4b", 0.2518, 0.2526, 0.5012], ["Ga", "4b", 0.338, 0.248, 0.1709], ["N", "2a", 0.1984, 0, 0.9997], ["N", "2a", 0.2771, 0, 0.6679], ["N", "2a", 0.6937, 0, 0.0023], ["N", "2a", 0.7623, 0, 0.6538], ["N", "4b", 0.027, 0.2599, 0.1763], ["N", "4b", 0.4406, 0.2518, 0.5021]], "relaxed_in": "r²SCAN", "starting_structure": "an ordered model of a disordered alloy, made by putting other elements into a structure from the Materials Project or the Crystallography Open Database and relaxing it with the learned potential PET-OMat"}, "ground_state": {"method": "r²SCAN", "program": "dft", "energy_above_hull_meV_per_atom": 71, "magnetic_order": "none"}, "run_times": {"this_property": ["r²SCAN DFPT Raman tensors and χ⁽²⁾ with their ground state (16 atoms, 4×4×4 k-mesh, 180-point k-mesh for the density and further k-points of its own for the field's response): 4.5 min on 16 vCPUs (AMD EPYC)."]}}